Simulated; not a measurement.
{"formula": "PaS3", "space_group": "P2_1/m", "property": "relaxed structure and formation energy", "method": {"name": "r²SCAN+rVV10", "program": "dft", "known_error": "On compounds of Pa to Cm in our tests, with or without rVV10, it missed over 50 measured formation enthalpies by 0.07 to 0.08 eV per atom and 147 volumes by 2.2% on average. Its competing phases and elements may have used any of our builds. Put on one zero, their energies agreed within 0.13 meV per atom in nine of ten, but about one magnetic run in fifty ended in another state."}, "notes": ["The values with spin–orbit coupling rest on a further run, with no atom moved and the spins started along c. All the others leave it out. With Pa to Cm we haven't tested the coupling's effect on the formation energy against measurement, and it can differ much between functionals and between programs.", "The hull is built from a list of measured and predicted phases of these elements, in the same method. Most of those were relaxed by a learned potential and then loosely by DFT, which in a few left the potential's cell as it was.", "In our tests the cohesive energies of Th to Cm missed by up to 1 eV per atom.", "The states at the Fermi level are averaged over about 0.1 eV.", "A label such as Pa1 counts that element's sites, in the structure's order.", "The formation energy is relative to tetragonal Pa and orthorhombic S₈.", "Few compounds of Pa have been made, so a missing competing phase is likelier than usual.", "A partly filled 5f shell has several states in r²SCAN, and a calculation can end in one that is up to 0.1 eV per atom above the lowest, with another gap and another ranking of the magnetic orders.", "The moments on protactinium are the spins alone, without the orbital moment, which opposes the spin and is usually as large or larger. The real moments on protactinium, and their order, may be quite different, or they may vanish.", "Protactinium has no stable isotope, so this crystal is radioactive.", "r²SCAN+rVV10 can give a metal moments that are too large, or that the real one lacks, and can choose the wrong order."], "caution": "Some of these results are doubtful; see the notes after them.", "structure": {"cell": {"a": 9.622, "b": 3.882, "c": 15.374, "beta": 104.58}, "sites": [["Pa", "2e", 0.0048, 0.25, 0.3755], ["Pa", "2e", 0.3361, 0.25, 0.0469], ["Pa", "2e", 0.425, 0.25, 0.6929], ["S", "2e", 0.1409, 0.25, 0.5588], ["S", "2e", 0.3752, 0.25, 0.227], ["S", "2e", 0.4623, 0.25, 0.9017], ["S", "2e", 0.5678, 0.25, 0.4213], ["S", "2e", 0.743, 0.25, 0.2554], ["S", "2e", 0.7849, 0.25, 0.6185], ["S", "2e", 0.8216, 0.25, 0.0642], ["S", "2e", 0.8564, 0.25, 0.9355], ["S", "2e", 0.9433, 0.25, 0.7396]], "relaxed_in": "r²SCAN+rVV10", "before_relaxation": {"source": "a guess, made by putting other elements into another crystal's structure, and relaxing or resizing it with learned potentials", "space_group": "P2_1/m", "cell": {"a": 10.463, "b": 3.905, "c": 16.121, "beta": 108.4}, "sites": [["Pa", "2e", 0.0016, 0.25, 0.3792], ["Pa", "2e", 0.3528, 0.25, 0.0477], ["Pa", "2e", 0.3954, 0.25, 0.6957], ["S", "2e", 0.1295, 0.25, 0.5622], ["S", "2e", 0.4127, 0.25, 0.2221], ["S", "2e", 0.4595, 0.25, 0.9072], ["S", "2e", 0.5941, 0.25, 0.4129], ["S", "2e", 0.7555, 0.25, 0.256], ["S", "2e", 0.8039, 0.25, 0.6033], ["S", "2e", 0.8052, 0.25, 0.0606], ["S", "2e", 0.8248, 0.25, 0.9366], ["S", "2e", 0.9483, 0.25, 0.7274]]}}, "values": {"formation_energy_eV_per_atom": -1.55, "energy_above_hull_meV_per_atom": 4, "cohesive_energy_eV_per_atom": 5.57, "band_gap_eV": 0.0, "states_at_fermi_level_per_eV_per_atom": 0.22, "unenhanced_sommerfeld_coefficient_mJ_per_K2_per_mol_of_atoms": 0.51, "density_g_per_cm3": 5.87, "volume_Å3_per_atom": 23.16, "magnetic_order": "ferromagnetic", "kind_of_order_is_decided_in_this_method": false, "net_moment_μB_per_formula_unit": 0.33, "formation_energy_with_spin_orbit_eV_per_atom": -1.561, "band_gap_with_spin_orbit_eV": 0.0, "states_at_fermi_level_with_spin_orbit_per_eV_per_atom": 0.51, "dimensions_of_bonding": 2, "is_polar": false, "nearest_neighbours_Å": {"S–S": 2.09, "Pa–S": 2.63}, "neighbours": {"Pa1 and Pa2": "8 S at 2.70 to 2.80 Å", "Pa3": "8 S at 2.63 to 3.14 Å [1 more S at 3.91 Å]", "S1": "4 Pa (2 at 2.73, 1 at 2.79 and 1 at 2.98 Å)", "S2 and S5": "3 Pa at 2.70 to 2.79 Å", "S3": "4 Pa (2 at 2.72, 1 at 2.80 and 1 at 3.14 Å)", "S4": "2 Pa at 2.63 Å (95° apart)", "S6, S7, S8 and S9": "1 S at 2.09 Å and 2 Pa at 2.74 to 2.79 Å"}, "shortest_distances_of_other_pairs_Å": {"Pa–Pa": 3.88}, "lowest_mixture_of_other_formulas": [{"formula": "Pa2S5", "space_group": "C2/c", "share_of_atoms": 0.875, "formation_energy_eV_per_atom": -1.776, "structure_is_from": "Alexandria"}, {"formula": "S", "share_of_atoms": 0.125}], "energy_above_that_mixture_meV_per_atom": 4}, "notes_on_the_results": {"notes": ["DFT reaches this structure both by itself and after a learned potential has taken the relaxation's first steps. No distortion of lower symmetry was looked for, except any that an order of spins or orbitals brings, so the crystal may be unstable against one.", "Through their 8 S, Pa1 and Pa2 each share faces with 2 Pa, edges with 4 Pa, and a corner with 1 Pa. Through its 8 S, Pa3 shares faces with 2 Pa, edges with 4 Pa, and corners with 2 Pa.", "The strongest bonds, judged by their lengths, form layers, and the shortest contact between those is S–S at 3.32 Å.", "Another structure of this formula, one built by analogy with a form of TaSe₃, in space group P2_1/m too, lies 5 meV per atom below the crystal, which counts as a tie, and its volume is about 2% smaller.", "The magnetic order is undecided, since the lowest states are too close to rank with confidence.", "Its Fermi level lies about 0.3 eV above a gap of about 0.9 eV, with 2 electrons between them for every 24 atoms. r²SCAN puts the filled 5f levels of protactinium too high and the empty ones too low, which can close a gap, and then makes its magnetic order unreliable.", "Spin–orbit coupling's change in the states at the Fermi level is so large that it may come from a sharp peak in the density of states, and is then unreliable."]}, "run_times": {"relaxation_and_ground_state": ["The learned potential PET-MAD, first guess at the structure, which DFT may not use (24 atoms): 17 s on 4 vCPUs (AMD EPYC).", "r²SCAN+rVV10 single point, 33 runs: from 8 s (24 atoms, 72 k-points, spin-polarised, light settings) to 4.2 min (96 atoms, 24 k-points, spin-polarised, light settings) on 16 vCPUs, summing to 22 min.", "r²SCAN+rVV10 relaxation, 8 runs (spin-polarised): from 37 s (24 atoms, 30 k-points, 2 steps) to 4.7 min (96 atoms, 12 k-points, 7 steps) on 16 vCPUs (Intel Xeon), summing to 18 min.", "r²SCAN+rVV10 relaxation (96 atoms, 60 k-points, spin-polarised, 2 steps): 6.0 min on 32 vCPUs (Intel Xeon).", "r²SCAN+rVV10 single point, 5 runs (48 atoms, spin-polarised, light settings): from 2.0 min to 7.5 min (both of those: 36 k-points) on 16 vCPUs, summing to 23 min.", "r²SCAN+rVV10 single point with band energies, 3 runs (24 atoms, 240 k-points, spin-polarised): from 1.8 min (bands at 22 k-points) to 3.7 min (bands at 157 k-points) on 16 vCPUs (Intel Xeon), summing to 8.6 min.", "r²SCAN+rVV10 single point with density of states (24 atoms, 36 k-points, 288-point k-mesh for the density of states, spin-polarised): 80 s on 16 vCPUs (Intel Xeon).", "r²SCAN+rVV10+SOC single point with density of states (24 atoms, 36 k-points, 288-point k-mesh for the density of states): 2.7 min on 16 vCPUs (Intel Xeon).", "Together these used 24 vCPU-hours."]}}